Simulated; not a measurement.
{"formula": "CaRh2Ge2", "space_group": "I4/mmm", "property": "surface energy and work function", "of": {"face": "(0 0 1)", "terminations": ["Ge, with 2 Rh at 1.28 Å beneath it as cut", "Ca, with Ge at 1.32 Å beneath it as cut"]}, "method": {"name": "r²SCAN on a slab", "program": "dft", "known_error": "In our r²SCAN tests, work functions were 0.2 eV too low on average and up to 0.7 (37 faces of 16 crystals), and five elements' mean surface energies within 21% of measurement; compounds' are untested."}, "notes": ["The surface stress is rough: in our test on one face of a metal, it went from 0.8 to 1.9 N/m with the mesh and the thickness.", "The cut breaks 23.3 Ca–Ge (3.21 Å), 23.3 Ca–Rh (3.33 Å) and 5.8 Ge–Ge (2.64 Å) bonds per nm², for the two new faces together.", "The slab's two sides differ, so its energy and stress are their means, and any pair of numbers is in the order of the terminations.", "The slab is bare and stoichiometric. A learned potential (PET-OMat) chose its cut and starting positions, from which r²SCAN relaxed it, with its middle held. A reconstruction may have been missed, and no other thickness was tried."], "values": {"mean_surface_energy_J_per_m2": 1.05, "work_function_eV": [4.67, 2.38], "mean_tensile_surface_stress_averaged_over_directions_N_per_m": 0.2, "outer_atoms_move_out_from_slab_middle_A": [{"Ge": -0.14}, {"Ca": -0.32}]}, "structure": {"cell": {"a": 4.143, "c": 10.41}, "sites": [["Ca", "2a", 0, 0, 0], ["Rh", "4d", 0, 0.5, 0.25], ["Ge", "4e", 0, 0, 0.3733]], "relaxed_in": "r²SCAN", "starting_structure": "a calculated one from the Materials Project", "slab": {"atoms": 15, "thickness_A": 15.6, "surface_cell": {"a": 4.14, "b": 4.14, "gamma": 90.0}}}, "ground_state": {"method": "r²SCAN", "program": "dft", "energy_above_hull_meV_per_atom": 0, "magnetic_order": "none"}, "notes_on_the_results": {"notes": ["Another cut of this face gives 1.06 J/m²."]}, "run_times": {"this_property": ["The learned potential PET-OMat, first guess at the structure, which DFT may not use (5 atoms): 8 s on 4 vCPUs (AMD EPYC).", "The learned potential PET-OMat, screening and relaxations of candidate slabs, 3 runs (at most 112 atoms): from 32 s (1 face) to 2.5 min (13 faces) on 16 vCPUs (AMD EPYC), summing to 3.6 min.", "r²SCAN relaxation in a fixed cell, 5 runs (cell with vacuum): from 15 s (15 atoms, 81 k-points, 4 steps) to 64 s (30 atoms, 45 k-points, 5 steps) on 16 vCPUs (AMD EPYC), summing to 3.9 min.", "r²SCAN single point, 4 runs: from 43 s (5 atoms, 2,548 k-points) to 72 s (5 atoms, 2,450 k-points) on 4 vCPUs (AMD EPYC), summing to 3.7 min.", "r²SCAN single point, 6 runs: from 17 s (10 atoms, 1,190 k-points) to 91 s (30 atoms, 98 k-points, cell with vacuum) on 16 vCPUs (AMD EPYC), summing to 4.9 min.", "Together these used 3.6 vCPU-hours.", "These runs were for 5 cuts of its faces together."]}}